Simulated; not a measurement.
{"formula": "V5O4(BO3)2", "space_group": "P2_12_12", "property": "band gap", "method": {"name": "HSE06, without phonons or spin–orbit coupling", "program": "dft", "known_error": "In our tests on seven magnetic oxides of Ti or V, HSE06's gap was 0.9 to 2.2 eV wider than the measured one."}, "notes": ["Whether the gap is direct is judged in the zone of the magnetic cell, which is twice as large as the crystal's primitive cell and folds its bands.", "HSE06 can hold up moments and open a false gap in a compound that is really a metal, as many with one d electron or a mixed valence are.", "The remaining notes are on the crystal's structure and ground state.", "r²SCAN+U can choose the wrong magnetic order, or give one to a crystal that really has none.", "With a U, an order of the d orbitals can distort a crystal far more than it really does."], "values": {"band_gap_eV": 1.69, "gap_type": "indirect, but nearly direct", "least_direct_gap_eV": 1.71, "sizes_of_the_largest_moments_within_atomic_spheres_μB": {"V": 2.17}}, "structure": {"cell": {"a": 9.298, "b": 12.236, "c": 3.042}, "sites": [["V", "2a", 0, 0, 0.0226], ["V", "4c", 0.0137, 0.2906, 0.0159], ["V", "4c", 0.2455, 0.6109, 0.5047], ["B", "4c", 0.2159, 0.8569, 0.514], ["O", "4c", 0.1092, 0.1482, 0.9817], ["O", "4c", 0.1215, 0.589, 0.0092], ["O", "4c", 0.1317, 0.7633, 0.5172], ["O", "4c", 0.1377, 0.3455, 0.4938], ["O", "4c", 0.1527, 0.9577, 0.5175]], "relaxed_in": "r²SCAN+U (U = 1 eV on V)", "starting_structure": "a calculated one from the Materials Project"}, "ground_state": {"method": "r²SCAN+U", "program": "dft", "energy_above_hull_meV_per_atom": 39, "band_gap_eV": 0.59, "magnetic_order": "antiferromagnetic"}, "notes_on_the_results": {"notes": ["The remaining notes are on the crystal's structure and ground state.", "The crystal's relaxation began in space group Pbam with 34 atoms in the primitive cell, and didn't keep that symmetry.", "Against the structure on which the magnetic orders were first compared, the lowest one's relaxation shifts atoms by up to 0.08 Å."]}, "run_times": {"this_property": ["HSE06 single point with band energies (68 atoms, 12 k-points, bands at 6 k-points, spin-polarised): 2.5 min on 32 vCPUs (AMD EPYC)."]}}